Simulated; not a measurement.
{"formula": "Zr2Pd", "space_group": "I4/mmm", "property": "pair of antisites", "of": {"defect": "Pd and Zr on each other's sites", "charge": 0}, "method": {"name": "r²SCAN supercell, relaxed in a fixed cell", "program": "our DFT code", "known_error": "It wasn't checked against measurement; in our tests larger cells changed it by up to 0.52 eV, and may change it by more where the two atoms aren't neighbours or leave their sites."}, "notes": ["Two nearby atoms of unlike elements, from among Pd and Zr, were exchanged in a supercell of 48 atoms that repeats every 9.4 Å, and all atoms were relaxed in the fixed cell."], "caution": "The crystal's structure or ground state is in some doubt; see the notes after the results.", "values": {"energy_to_exchange_two_nearby_atoms_eV": 2.12}, "structure": {"cell": {"a": 3.333, "c": 10.812}, "sites": [["Zr", "4e", 0, 0, 0.3436], ["Pd", "2a", 0, 0, 0]], "relaxed_in": "r²SCAN", "starting_structure": "a measured one from the Crystallography Open Database"}, "ground_state": {"method": "r²SCAN", "program": "our DFT code", "energy_above_hull_meV_per_atom": 0, "magnetic_order": "none"}, "notes_on_the_results": {"notes": ["The pair is Pd–Zr (2.90 Å), whose exchange takes 2.12 eV.", "The mean distance to the atoms that were nearest to each site goes from 2.90 to 3.10 Å with Zr on Pd's site (7 Zr and 1 Pd, which end at 2.75 to 3.63 Å) and from 3.00 to 2.96 Å with Pd on Zr's site (5 Zr and 3 Pd, which end at 2.73 to 3.54 Å). Those atoms are each site's nearest before the swap, and needn't be so afterwards. The distances that shorten by 0.4 Å or more, to under 3.6 Å, are 1 Zr–Zr from 3.71 to 3.10 Å and 2 Pd–Zr from 3.33 to 2.88 Å. In all, 1 Pd and 1 Zr move by 0.7 to 0.8 Å.", "A learned potential (PET-OMat) gave DFT its first guess, and found no other low minimum by pushing the atoms around this pair, leaving aside any in which it goes back.", "The remaining notes are on the crystal's structure and ground state.", "Only estimates put some other structures of this formula higher, so one may still be lower. They rest partly on a stored DFT result in VASP's r²SCAN, shifted by a fit to the scale of our DFT code's r²SCAN, and partly on a structure that a learned potential relaxed, and DFT didn't."]}, "run_times": {"this_property": ["The learned potential PET-OMat, relaxations of a supercell with an antisite pair (48 atoms, 1 defect position): 17 s on 16 vCPUs (AMD EPYC).", "Our DFT code, r²SCAN relaxation in a fixed cell, 2 runs (48 atoms, 3×3×3 k-mesh): 57 s (4 steps) and 1.9 min (9 steps) on 16 vCPUs (AMD EPYC).", "Our DFT code, r²SCAN single point, 3 runs (48 atoms): from 2.1 min (3×3×3 k-mesh, spin-polarised) to 2.5 min (150 k-points) on 16 vCPUs (AMD EPYC), summing to 6.8 min.", "Our DFT code, r²SCAN single point, 2 runs (3 atoms): 4 s (432 k-points) and 56 s (2,400 k-points) on 4 vCPUs (Intel Xeon).", "Together these used 2.7 vCPU-hours.", "Its runs, timed or not, include those on the perfect crystal."]}}